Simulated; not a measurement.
{"formula": "Sc4Ni2Sn5", "space_group": "P2/m", "property": "plasma frequency and Fermi velocity", "method": {"name": "r²SCAN", "program": "The DFT code and BoltzTraP2 26.3.1", "known_error": "In our tests on 28 metals, its plasma frequencies missed the measured ones by 13% in the median and were mostly too high, most of all in the magnets Fe and FeSn, at 1.7 and 2.6 times the measured."}, "notes": ["BoltzTraP2 interpolated the bands from 672 irreducible k-points. The sums over the Fermi surface are at 300 K, without spin–orbit coupling. The plasma frequency is Drude's, unscreened. All electrons are taken to have one mean free path λ, which isn't calculated. Correlations that make electrons heavier are left out."], "structure": {"cell": {"a": 7.402, "b": 3.374, "c": 9.067, "beta": 93.13}, "sites": [["Sc", "2m", 0.2974, 0, 0.5684], ["Sc", "2m", 0.2971, 0, 0.1504], ["Ni", "2n", 0.4208, 0.5, 0.3695], ["Sn", "1b", 0, 0.5, 0], ["Sn", "2n", 0.0491, 0.5, 0.3384], ["Sn", "2n", 0.3646, 0.5, 0.8579]], "relaxed_in": "r²SCAN", "starting_structure": "a calculated one from the Alexandria database"}, "values": {"plasma_frequency_eV": 4.0, "rms_fermi_velocity_1e5_m_per_s": 4.99, "resistivity_times_mean_free_path_1e-16_ohm_m2": 16.3, "lowest_plasma_frequency_eV": 3.26, "highest_plasma_frequency_eV": 5.12, "resistivity_times_mean_free_path_along_best_axis_1e-16_ohm_m2": 10.2, "resistivity_times_mean_free_path_along_worst_axis_1e-16_ohm_m2": 25.4}, "ground_state": {"method": "r²SCAN", "program": "dft", "energy_above_hull_meV_per_atom": 72, "magnetic_order": "none"}, "notes_on_the_results": {"notes": ["The plasma frequency is 5.12 eV along b, 3.36 along [10−1] and 3.26 at 12° from [101], with a root mean square of 4.00. On their own k-mesh, these sums have 0.51 states per eV and atom at the Fermi level.", "The resistivity times λ is 10.2 × 10⁻¹⁶ Ω m² along b, 21.8 at 20° from [10−1] and 25.4 at 8° from [101], with a harmonic mean of 16.3."]}, "run_times": {"this_property": ["r²SCAN single point with band energies, 5 runs (11 atoms, 192 k-points): from 12 s (bands at 95 k-points) to 30 s (bands at 253 k-points) on 16 vCPUs, summing to 1.8 min.", "BoltzTraP2, band interpolation and Boltzmann transport, 3 runs (11 atoms, 8 bands): from 4 s (95 irreducible k-points) to 7 s (672 irreducible k-points) on 4 vCPUs (AMD EPYC), summing to 17 s.", "Together these used 30 vCPU-minutes."]}}